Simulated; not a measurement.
{"formula": "CsAmTe4", "space_group": "P4/nbm", "property": "relaxed structure and formation energy", "method": {"name": "r²SCAN+rVV10", "program": "dft", "known_error": "On compounds of Pa to Cm in our tests, with or without rVV10, it missed over 50 measured formation enthalpies by 0.07 to 0.08 eV per atom and 147 volumes by 2.2% on average."}, "notes": ["DFT took every step of the relaxation. No distortion of lower symmetry was looked for, except any that an order of spins or orbitals brings, so the crystal may be unstable against one.", "The values with spin–orbit coupling rest on a further run, with no atom moved and the spins started along c. All the others leave it out. With Pa to Cm we haven't tested the coupling's effect on the formation energy against measurement, and it can differ much between functionals and between programs.", "The hull is built from a list of measured and predicted phases of these elements, in the same method. Most of those were relaxed by a learned potential and then loosely by DFT, which in a few left the potential's cell as it was.", "In our tests the cohesive energies of Th to Cm missed by up to 1 eV per atom.", "The density takes Am's mass number as 243.", "The states at the Fermi level are averaged over about 0.1 eV.", "Our list of phases has no other structure of this formula, so none was compared.", "Nearly all the compounds of Am from which the hull is built are copies of like elements' compounds, so a missing competing phase is likelier than usual.", "A partly filled 5f shell has several states in r²SCAN, and a calculation can end in one that is up to 0.1 eV per atom above the lowest, with another gap and another ranking of the magnetic orders. In our tests, r²SCAN's volumes for metals with moments on americium ran from 4 to 15% too large. In our tests against measurement, r²SCAN bound trivalent americium too weakly, by about 0.8 eV for each Am atom, and tetravalent by 0.4. So it can make americium divalent where it really isn't.", "The moments on americium are the spins alone, without the orbital moment. In trivalent americium, the usual kind, the orbital moment cancels the spin, so americium may really have no moment.", "Americium has no stable isotope, so this crystal is radioactive.", "DFT can miss strong correlation in the 5f bands of americium, so the real states at the Fermi level may be quite different.", "r²SCAN+rVV10 can give a metal moments that are too large, or that the real one lacks, and can choose the wrong order."], "caution": "Some of these results are doubtful; see the notes after them.", "values": {"formation_energy_eV_per_atom": -1.01, "energy_above_hull_meV_per_atom": 9, "cohesive_energy_eV_per_atom": 3.25, "band_gap_eV": 0.0, "states_at_fermi_level_per_eV_per_atom": 0.48, "unenhanced_sommerfeld_coefficient_mJ_per_K2_per_mol_of_atoms": 1.13, "density_g_per_cm3": 6.49, "volume_Å3_per_atom": 37.78, "magnetic_order": "antiferromagnetic", "kind_of_order_is_decided_in_this_method": false, "net_moment_μB_per_formula_unit": 0.0, "formation_energy_with_spin_orbit_eV_per_atom": -1.012, "band_gap_with_spin_orbit_eV": 0.0, "states_at_fermi_level_with_spin_orbit_per_eV_per_atom": 0.88, "dimensions_of_bonding": 3, "is_polar": false, "nearest_neighbours_Å": {"Te–Te": 2.79, "Am–Te": 3.27, "Cs–Te": 3.91}, "neighbours": {"Cs": "8 Te at 3.91 Å", "Am": "8 Te at 3.27 Å [AmTe₈ square antiprism]", "Te": "1 Te at 2.79 Å, 2 Am at 3.27 Å and 2 Cs at 3.91 Å"}, "lowest_mixture_of_other_formulas": [{"formula": "AmTe2", "space_group": "P4/nmm", "share_of_atoms": 0.5, "formation_energy_eV_per_atom": -1.253, "structure_is_by_analogy": true}, {"formula": "Cs2Te5", "space_group": "Cmcm", "share_of_atoms": 0.292, "formation_energy_eV_per_atom": -0.686, "structure_is_from": "the Materials Project"}, {"formula": "Cs2Te3", "space_group": "Cmc2_1", "share_of_atoms": 0.208, "formation_energy_eV_per_atom": -0.924, "structure_is_from": "the Materials Project"}], "energy_above_that_mixture_meV_per_atom": 9}, "structure": {"origin_choice": 2, "cell": {"a": 6.842, "c": 9.683}, "sites": [["Cs", "2a", 0.25, 0.25, 0], ["Am", "2b", 0.25, 0.25, 0.5], ["Te", "8m", 0.1058, 0.8942, 0.2986]], "relaxed_in": "r²SCAN+rVV10", "before_relaxation": {"source": "a guess, made by putting other elements into another crystal's structure, with its cell estimated from like compounds, by learned potentials and a fit to DFT's volumes", "space_group": "P4/nbm", "origin_choice": 2, "cell": {"a": 7.028, "c": 9.577}, "sites": [["Cs", "2a", 0.25, 0.25, 0], ["Am", "2b", 0.25, 0.25, 0.5], ["Te", "8m", 0.1071, 0.8929, 0.305]]}}, "notes_on_the_results": {"notes": ["Through its 8 Te, Am shares edges with 4 Am. That count leaves out Cs.", "The formation energy is relative to bcc Cs, double hcp Am (antiferromagnetic in r²SCAN+rVV10, unlike the real metal) and trigonal Te.", "The relaxed crystal is itself among the listed phases, one built by analogy with a form of CsGdTe₄.", "The magnetic order is undecided, since the lowest states are too close to rank with confidence.", "In its magnetic order, a distortion strains the crystal by up to 0.2%, which is averaged out in the structure that is given.", "Spin–orbit coupling's change in the states at the Fermi level is so large that it may come from a sharp peak in the density of states, and is then unreliable."]}, "run_times": {"relaxation_and_ground_state": ["r²SCAN+rVV10 single point, 6 runs (12 atoms, spin-polarised): from 80 s (36 k-points, light settings) to 3.5 min (72 k-points, light settings) on 4 vCPUs (Intel Xeon), summing to 13 min.", "r²SCAN+rVV10 single point, 9 runs (spin-polarised, light settings): from 29 s (12 atoms, 108 k-points) to 2.0 min (24 atoms, 54 k-points) on 16 vCPUs (Intel Xeon), summing to 12 min.", "r²SCAN+rVV10 relaxation, 6 runs (spin-polarised): from 82 s (12 atoms, 192 k-points, 2 steps) to 7.4 min (24 atoms, 96 k-points, 4 steps) on 16 vCPUs (Intel Xeon), summing to 22 min.", "r²SCAN+rVV10 single point with band energies (24 atoms, 96 k-points, bands at 84 k-points, spin-polarised): 6.5 min on 16 vCPUs (Intel Xeon).", "r²SCAN+rVV10 single point with density of states (24 atoms, 3×3×3 k-mesh, 6×6×6 k-mesh for the density of states, spin-polarised): 78 s on 16 vCPUs (Intel Xeon).", "r²SCAN+rVV10+SOC single point with density of states (24 atoms, 3×3×3 k-mesh, 6×6×6 k-mesh for the density of states): 39 min on 16 vCPUs (Intel Xeon).", "Together these used 22 vCPU-hours."]}}